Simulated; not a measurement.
{"material": "amorphous P₀.₈Hf₀.₂O₂.₄ on GaN", "family": "amorphous insulators on GaN and silicon carbide", "design": {"channel": "GaN", "host": "P", "guest": "Hf", "share": 0.2, "nitrogen": 0}, "what": "one cell of amorphous P₀.₈Hf₀.₂O₂.₄", "formula": "Hf6O72P24", "method": "Quenched from the melt with the learned potential PET-MAD, which also gave the vibrations, and relaxed with its cell in r²SCAN (our DFT code). The gap with vibrations is from one snapshot, so its difference from the gap at rest is noisy. A gap is at Γ. It passes over one filled level for every 20 anions, and up to as many empty ones that are spread over fewer than ten atoms. The optical permittivity is from r²SCAN in VASP.", "check_against_measurements": {"summary": "Barriers for holes were compared with 18 photoemission values from three groups, mostly of simple oxides on GaN. A change of insulator within one group's values was 0.63 eV off, against 1.03 eV for predicting no change, but among the metal oxides alone it was hardly better than predicting no change. Barriers for electrons failed the same check (1.6 eV off, no better than no change), and oxynitrides, the interface's own dipole and the other properties are unchecked.", "properties": {"barrier for holes": {"bar": "missed, with an error in a change of 0.63 eV, where 0.5 was allowed and predicting no change gives 1.03", "least_change_taken_as_resolved": "0.65 eV"}}, "failed": {"barrier for electrons": "an error in a change of 1.63 eV, against a bar of 0.50 and 1.60 for predicting no change"}}, "known_limit": "Against 12 measured cases on GaN and SiC, ten of this method's conduction edges were within about 0.8 eV, as often high as low. MgO's was about 3 eV too low, and that of an oxide of Al and Ti 1.5 eV too high. So a change in the barrier for electrons between insulators was no better than predicting none.", "caveats": ["By our own rule, a cell is partly crystallised if its cations' strongest Bragg peak is over half a perfect crystal's. Glassy ones have 0.15 to 0.4 of it, and some lie between.", "The hybrid's gaps of these glasses can miss those of real films by about 2 eV either way. Silica's is 9.9 eV against a measured 8.9 (Afanas'ev and Stesmans, 2000), and MgO's barriers on GaN are 2.3 eV for holes and 0.1 for electrons, against a measured 1.2 and 2.8 (Supardan and colleagues, 2019)."], "quench_ps": 13.8, "partly_crystallised": false, "density_g_cm3": 2.721, "optical_permittivity_zz": 2.17, "gap_ev": {"r2scan": 5.093, "hse06": 6.333, "dielectric_dependent_pbe0": 9.365, "dielectric_dependent_pbe0_with_vibrations": 9.273}, "cations": {"Hf": {"anions_around": 5.833, "median_bond_angstrom": 2.067}, "P": {"anions_around": 4.0, "median_bond_angstrom": 1.538}}, "largest_force_left_ev_angstrom": 0.368, "structure_from_learned_potential": {"lattice_angstrom": [[12.72, 0.0, 0.0], [0.0, 12.72, 0.0], [0.0, 0.0, 12.72]], "sites_fractional": [["O", 0.5384, 0.6853, 0.67], ["O", 0.3881, 0.7703, 0.7774], ["O", 0.3087, 0.1547, 0.3349], ["O", 0.5833, 0.9944, 0.712], ["P", 0.4602, 0.0685, 0.8946], ["O", 0.3937, 0.6707, 0.0022], ["O", 0.5436, 0.5468, 0.0286], ["O", 0.1436, 0.1264, 0.2253], ["O", 0.5684, 0.3159, 0.708], ["P", 0.9607, 0.879, 0.6198], ["Hf", 0.437, 0.3421, 0.8462], ["P", 0.4938, 0.729, 0.7728], ["O", 0.7341, 0.3883, 0.1055], ["O", 0.7332, 0.9411, 0.8273], ["Hf", 0.7041, 0.2136, 0.403], ["O", 0.7867, 0.7964, 0.4178], ["O", 0.4815, 0.9724, 0.2856], ["P", 0.0307, 0.2401, 0.4181], ["O", 0.3606, 0.0216, 0.8662], ["O", 0.8718, 0.3143, 0.6607], ["O", 0.0036, 0.3136, 0.5113], ["O", 0.5628, 0.3499, 0.9294], ["O", 0.2039, 0.6434, 0.0594], ["O", 0.8137, 0.7605, 0.7862], ["P", 0.594, 0.0033, 0.2819], ["O", 0.1511, 0.2409, 0.4104], ["P", 0.9003, 0.0735, 0.4998], ["P", 0.5189, 0.4095, 0.6478], ["O", 0.6577, 0.936, 0.3679], ["O", 0.6106, 0.345, 0.3883], ["O", 0.5934, 0.7551, 0.4125], ["O", 0.2926, 0.991, 0.2182], ["O", 0.7155, 0.8666, 0.5907], ["O", 0.3021, 0.2442, 0.5128], ["P", 0.2975, 0.7025, 0.086], ["Hf", 0.3791, 0.8529, 0.2164], ["O", 0.4511, 0.4619, 0.7299], ["Hf", 0.599, 0.1516, 0.6788], ["P", 0.2441, 0.1603, 0.4405], ["P", 0.8628, 0.1986, 0.7115], ["O", 0.2291, 0.649, 0.4248], ["O", 0.4635, 0.1079, 0.0178], ["P", 0.7899, 0.3746, 0.2117], ["O", 0.5914, 0.4814, 0.5897], ["O", 0.5985, 0.5438, 0.393], ["P", 0.3809, 0.2518, 0.6071], ["P", 0.6164, 0.9312, 0.8075], ["P", 0.3313, 0.6985, 0.4241], ["P", 0.8459, 0.8652, 0.8212], ["O", 0.7685, 0.268, 0.2576], ["O", 0.3573, 0.8019, 0.3726], ["O", 0.7331, 0.6682, 0.5556], ["O", 0.5532, 0.4452, 0.2285], ["O", 0.8979, 0.7777, 0.5761], ["O", 0.0045, 0.1247, 0.4541], ["O", 0.8789, 0.1263, 0.6048], ["O", 0.7392, 0.4601, 0.289], ["O", 0.8901, 0.4772, 0.5476], ["O", 0.0724, 0.8625, 0.625], ["O", 0.5839, 0.8143, 0.8073], ["O", 0.2156, 0.0622, 0.4902], ["O", 0.8139, 0.3044, 0.4737], ["P", 0.2552, 0.1031, 0.226], ["Hf", 0.5807, 0.6318, 0.5271], ["O", 0.3483, 0.6922, 0.1982], ["P", 0.6187, 0.4479, 0.3275], ["O", 0.9786, 0.2656, 0.3171], ["O", 0.9676, 0.2457, 0.1149], ["O", 0.5238, 0.8149, 0.156], ["O", 0.9424, 0.1782, 0.789], ["O", 0.4489, 0.1559, 0.6083], ["O", 0.4224, 0.6517, 0.4834], ["O", 0.6985, 0.7893, 0.2437], ["O", 0.7462, 0.1805, 0.7345], ["O", 0.4824, 0.2763, 0.1191], ["O", 0.6445, 0.1654, 0.5352], ["O", 0.1039, 0.3799, 0.2037], ["O", 0.9052, 0.4094, 0.2074], ["O", 0.558, 0.9862, 0.9039], ["O", 0.3199, 0.1705, 0.1397], ["P", 0.4577, 0.5825, 0.9518], ["P", 0.6807, 0.8146, 0.362], ["O", 0.8956, 0.9262, 0.7103], ["O", 0.444, 0.3531, 0.5632], ["O", 0.6186, 0.1155, 0.3032], ["O", 0.5186, 0.6369, 0.8579], ["P", 0.0058, 0.3235, 0.1889], ["O", 0.6469, 0.9665, 0.1755], ["P", 0.6387, 0.8428, 0.14], ["P", 0.8871, 0.364, 0.5472], ["O", 0.5023, 0.1637, 0.8305], ["Hf", 0.5801, 0.3995, 0.0732], ["O", 0.3548, 0.265, 0.9675], ["O", 0.3378, 0.2809, 0.7132], ["O", 0.9086, 0.9022, 0.9087], ["O", 0.694, 0.8193, 0.0441], ["P", 0.4038, 0.2088, 0.0603], ["O", 0.8164, 0.088, 0.4195], ["O", 0.3051, 0.8253, 0.0783], ["O", 0.3947, 0.4866, 0.9184], ["P", 0.7776, 0.779, 0.5497], ["O", 0.9294, 0.9586, 0.5191]]}, "structure_after_r2scan": {"lattice_angstrom": [[12.282, -0.317, 1.434], [-0.317, 13.059, 0.408], [1.434, 0.408, 11.475]], "sites_fractional": [["O", 0.5194, 0.6977, 0.6549], ["O", 0.3758, 0.801, 0.7957], ["O", 0.283, 0.1524, 0.4418], ["O", 0.5752, 0.9898, 0.7], ["P", 0.4677, 0.0353, 0.9718], ["O", 0.3926, 0.6693, 0.0773], ["O", 0.5523, 0.5551, 0.0124], ["O", 0.193, 0.1571, 0.2655], ["O", 0.5351, 0.3007, 0.698], ["P", 0.993, 0.899, 0.5292], ["Hf", 0.3516, 0.3639, 0.9383], ["P", 0.4758, 0.7448, 0.772], ["O", 0.7843, 0.3838, 0.0311], ["O", 0.7445, 0.9403, 0.7754], ["Hf", 0.6962, 0.2114, 0.3676], ["O", 0.8163, 0.8031, 0.3505], ["O", 0.5008, 0.9774, 0.2929], ["P", 0.0434, 0.2913, 0.3831], ["O", 0.3888, 0.972, 0.0712], ["O", 0.8522, 0.2971, 0.6545], ["O", 0.9707, 0.3671, 0.4588], ["O", 0.5182, 0.3707, 0.9371], ["O", 0.1947, 0.5915, 0.1846], ["O", 0.8196, 0.7618, 0.7379], ["P", 0.6219, 0.0036, 0.2416], ["O", 0.1459, 0.2864, 0.4397], ["P", 0.8936, 0.0936, 0.4616], ["P", 0.4806, 0.3979, 0.6678], ["O", 0.6921, 0.9394, 0.3162], ["O", 0.636, 0.3555, 0.3545], ["O", 0.6084, 0.7615, 0.3935], ["O", 0.2841, 0.9958, 0.3224], ["O", 0.736, 0.8779, 0.5484], ["O", 0.2114, 0.2521, 0.6224], ["P", 0.2863, 0.6602, 0.1957], ["Hf", 0.3751, 0.879, 0.2533], ["O", 0.4162, 0.4455, 0.777], ["Hf", 0.5367, 0.141, 0.6775], ["P", 0.1747, 0.1909, 0.5234], ["P", 0.8103, 0.1815, 0.709], ["O", 0.2325, 0.6348, 0.5067], ["O", 0.5241, 0.1225, 0.0398], ["P", 0.843, 0.3666, 0.133], ["O", 0.5549, 0.476, 0.5818], ["O", 0.6722, 0.5497, 0.3627], ["P", 0.3127, 0.2564, 0.6838], ["P", 0.6204, 0.9267, 0.7891], ["P", 0.3399, 0.6659, 0.4266], ["P", 0.8539, 0.86, 0.7772], ["O", 0.8139, 0.2663, 0.2059], ["O", 0.3683, 0.7844, 0.3943], ["O", 0.7453, 0.6815, 0.5293], ["O", 0.6129, 0.4765, 0.1908], ["O", 0.9259, 0.8007, 0.4981], ["O", 0.9832, 0.1841, 0.3933], ["O", 0.8599, 0.1148, 0.5931], ["O", 0.8058, 0.4551, 0.2209], ["O", 0.8024, 0.4629, 0.5558], ["O", 0.1117, 0.8912, 0.4908], ["O", 0.5821, 0.812, 0.7943], ["O", 0.0813, 0.1175, 0.5695], ["O", 0.7857, 0.2857, 0.4696], ["P", 0.2803, 0.1103, 0.3112], ["Hf", 0.5867, 0.6252, 0.5077], ["O", 0.3506, 0.6235, 0.2934], ["P", 0.6748, 0.46, 0.2883], ["O", 0.0739, 0.3376, 0.2554], ["O", 0.0375, 0.2023, 0.1107], ["O", 0.5208, 0.8143, 0.1671], ["O", 0.8573, 0.1539, 0.8085], ["O", 0.373, 0.1596, 0.6623], ["O", 0.443, 0.6198, 0.4595], ["O", 0.7213, 0.7952, 0.1825], ["O", 0.6854, 0.1716, 0.7217], ["O", 0.545, 0.2839, 0.1368], ["O", 0.583, 0.1548, 0.5054], ["O", 0.1786, 0.3606, 0.0403], ["O", 0.9731, 0.3864, 0.0916], ["O", 0.5679, 0.9673, 0.9183], ["O", 0.4045, 0.1541, 0.2434], ["P", 0.4441, 0.591, 0.9895], ["P", 0.7068, 0.8204, 0.3149], ["O", 0.9382, 0.9251, 0.6561], ["O", 0.3845, 0.3526, 0.6062], ["O", 0.6561, 0.1142, 0.2427], ["O", 0.4752, 0.6474, 0.8641], ["P", 0.0711, 0.3093, 0.1132], ["O", 0.6617, 0.962, 0.1135], ["P", 0.6408, 0.8381, 0.0988], ["P", 0.8395, 0.3609, 0.5367], ["O", 0.4376, 0.0935, 0.8695], ["Hf", 0.6165, 0.4149, 0.032], ["O", 0.3657, 0.2433, 0.0624], ["O", 0.2781, 0.2798, 0.8124], ["O", 0.8987, 0.885, 0.8776], ["O", 0.6778, 0.8037, 0.9809], ["P", 0.4578, 0.2066, 0.1158], ["O", 0.8036, 0.0964, 0.3965], ["O", 0.2717, 0.7757, 0.2055], ["O", 0.3562, 0.5042, 0.9981], ["P", 0.797, 0.7897, 0.5031], ["O", 0.9536, 0.9938, 0.4468]]}, "run_times": ["r²SCAN and HSE06 on the channel's crystal in our DFT code (4 atoms): 11 s on 16 vCPUs (Intel Xeon).", "melt, quench and vibrations of the glass with PET-MAD, 6 runs (102 atoms): 901 to 1,815 s each on 4 vCPUs (AMD EPYC, Intel Xeon).", "r²SCAN relaxation of the glass in our DFT code, 6 runs (102 atoms): 179 to 1,545 s each on 16 vCPUs (AMD EPYC, Intel Xeon).", "levels of the glass in our DFT code, once with HSE06 and twice with dielectric-dependent PBE0, 6 runs (102 atoms): 426 to 597 s each on 16 vCPUs (Intel Xeon).", "melt and quench of the insulator on the channel with PET-MAD, 10 runs (296 atoms): 1,291 to 1,696 s each on 16 vCPUs (AMD EPYC, Intel Xeon).", "r²SCAN relaxation of the stack in our DFT code, 10 runs (386 atoms): 593 to 1,835 s each on 16 vCPUs (AMD EPYC, Intel Xeon)."]}